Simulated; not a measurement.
{"formula": "Li3RhH4", "space_group": "Cmcm", "property": "effective masses", "method": {"name": "r²SCAN without spin–orbit coupling or phonons, as the bare bands' conductivity masses, averaged over each edge's carriers at 300 K", "program": "The DFT code and BoltzTraP2 26.3.1", "known_error": "We have no test on the edges of a gap that may lie between d levels, whose masses depend strongly on the functional."}, "notes": ["A carrier's mass is the harmonic mean over directions.", "The distance to the next band is the least at one k-point, among the states within 0.1 eV of the edge.", "Coordinates of k are in the reciprocal axes of the conventional cell."], "caution": "Some of these results are doubtful; see the notes after them.", "structure": {"cell": {"a": 3.743, "b": 8.901, "c": 8.793}, "sites": [["Li", "4c", 0, 0.0099, 0.25], ["Li", "8f", 0, 0.3373, 0.0699], ["Rh", "4c", 0, 0.7015, 0.25], ["H", "8f", 0, 0.1691, 0.6132], ["H", "8f", 0, 0.4362, 0.6232]], "relaxed_in": "r²SCAN", "starting_structure": "a calculated one from the Materials Project"}, "values": {"electron_mass_mₑ": 0.25, "electron_masses_by_direction_mₑ": {"along a": 0.099, "along b": 0.81, "along c": 1.4}, "electron_density_of_states_mass_mₑ": 0.72, "effective_density_of_conduction_states_at_300_K_per_cm3": 1.5e+19, "conduction_bottom_at": "near k = (0.56, 0, 0)", "distance_to_the_next_conduction_band_eV": 0.32, "hole_mass_mₑ": 0.45, "hole_masses_by_direction_mₑ": {"along a": 0.15, "along c": 10, "along b": 22}, "hole_density_of_states_mass_mₑ": 5.2, "effective_density_of_valence_states_at_300_K_per_cm3": 2.9e+20, "valence_top_at": "near k = (0.5, 0.09, 0.07)", "distance_to_the_next_valence_band_eV": 0.0}, "ground_state": {"method": "r²SCAN", "program": "dft", "energy_above_hull_meV_per_atom": 0, "magnetic_order": "none"}, "notes_on_the_results": {"notes": ["The gap of these bands, 0.54 eV, is well under HSE06's with spin–orbit coupling, 1.00, but HSE06 can overstate the gaps of such compounds, so either may be the nearer.", "The remaining notes are on the crystal's structure and ground state.", "At its size, the gap in r²SCAN is typically 20 to 40% too narrow, by our tests, and can be under half the real one."]}, "run_times": {"this_property": ["r²SCAN single point with band energies, 6 runs (16 atoms, 180 k-points): from 6 s (bands at 78 k-points) to 8 s (bands at 246 k-points) on 16 vCPUs (AMD EPYC), summing to 39 s.", "r²SCAN single point with band energies (16 atoms, 180 k-points, bands at 2 k-points): 7 s on 4 vCPUs (AMD EPYC).", "BoltzTraP2, band interpolation and Boltzmann transport (16 atoms, 4 bands, 724 irreducible k-points): 30 s on 4 vCPUs (AMD EPYC).", "Together these used 13 vCPU-minutes."]}}